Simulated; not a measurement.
{"formula": "V3Cr2Au", "space_group": "P4/mmm", "property": "Mössbauer parameters", "of": {"nucleus": "197Au"}, "method": {"name": "r²SCAN", "program": "dft", "known_error": "Those of linear gold(I) were 11 to 38% too small, and those of square-planar gold(III) up to 1.9 mm/s off, most of all where the measured one is near zero. These runs use the DFT code's usual PAW data, as the ground state did."}, "notes": ["The hyperfine field rests on the calculated magnetic order, leaves out its orbital and dipolar parts, which can be as large, and isn't given as a value. It has hardly been tested at this nucleus, and may be several times off.", "Spin–orbit coupling is left out, which can move the gradients at and beside Au. In our tests it moved some heavy elements' by next to nothing, and Bi's in Bi₂Se₃ by over half.", "The gradients are those of the magnetic state, whose order, uneven filling of the orbitals or slight distortion can give a site a gradient or an asymmetry that the structure's symmetry forbids.", "The line was fitted to shifts from −1.47 to +2.45 mm/s, so one outside that range may be further off.", "The remaining notes are on the crystal's structure and ground state.", "r²SCAN puts the magnetic metals Cr, Fe and Co too low in energy beside many of their compounds, so one that has been made can seem unstable, most of all where that element is among its competing phases.", "r²SCAN can give a metal moments that are too large, or that the real one lacks, and can choose the wrong order.", "r²SCAN's large moments on V made several metals' volumes over 5% too large in our tests."], "values": {"sites": {"Au": {"isomer_shift_mm_per_s": null, "quadrupole_splitting_mm_per_s": -1.72, "Vzz_1e21_V_per_m2": -16.2, "asymmetry": 0, "Vzz_axis": "along c (towards a neighbouring Cr)", "contact_hyperfine_field_T": null}}}, "structure": {"cell": {"a": 3.039, "c": 9.038}, "sites": [["V", "1a", 0, 0, 0], ["V", "2g", 0, 0, 0.3088], ["Cr", "2h", 0.5, 0.5, 0.1612], ["Au", "1d", 0.5, 0.5, 0.5]], "relaxed_in": "r²SCAN", "starting_structure": "a calculated one from the Alexandria database"}, "ground_state": {"method": "r²SCAN", "program": "dft", "energy_above_hull_meV_per_atom": 86, "magnetic_order": "ferrimagnetic"}, "notes_on_the_results": {"notes": ["The parameters are for atoms at rest. Velocities are for the γ ray of 77.3 keV. The splitting has the sign of eQVzz, for the ground level's tabulated quadrupole moment Q of +547 mb (Stone, IAEA, INDC(NDS)-0833, 2021).", "At Au the isomer shift comes out as +4.86 mm/s.", "At Au the calculation gives a contact hyperfine field of −94.7 T, counted as positive along the crystal's net spin moment.", "By Löwdin's projections in the DFT code, Au's d orbitals hold 9.57 electrons, and dxy + dx²−y² − (dxz + dyz)/2 − dz² is +0.05, with z along the axis of Vzz. These counts move charge from anions to cations, so they compare only between sites with like neighbours, and to about 0.03 electron. A positive imbalance makes Vzz more positive, but uneven p orbitals, which aren't counted, often outweigh it.", "The isomer shift is against a source in Pt, from the density at the nucleus by a straight line that is fitted to the measured shifts of 12 sites. It misses those by nearly a fifth of their range, so the shift isn't given as a value."]}, "run_times": {"this_property": ["r²SCAN single point with electric field gradients (6 atoms, 4,704 k-points, spin-polarised): 2.0 min on 4 vCPUs (Intel Xeon).", "r²SCAN single point with electric field gradients on a coarser k-mesh as a check (6 atoms, 2,250 k-points, spin-polarised): 96 s on 4 vCPUs (Intel Xeon).", "r²SCAN single point (6 atoms, 1,024 k-points, spin-polarised): 62 s on 4 vCPUs (Intel Xeon).", "Together these used 19 vCPU-minutes."]}}